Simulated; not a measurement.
{"formula": "YAg2InS4", "space_group": "Imma", "property": "relaxed structure and formation energy", "method": {"name": "r²SCAN", "program": "dft", "known_error": "On compounds other than oxides and halides in our tests, it missed measured formation enthalpies by 0.06 eV per atom and volumes by 1.6% on average. Its competing phases and elements may have used any of our builds. Put on one zero, their energies agreed within 0.13 meV per atom in nine of ten, but about one magnetic run in fifty ended in another state."}, "notes": ["A learned potential took the relaxation's first steps, and DFT finished it. No distortion of lower symmetry was looked for, except any that an order of spins or orbitals brings, so the crystal may be unstable against one.", "The hull is built from a list of measured and predicted phases of these elements, in the same method. Most of those were relaxed by a learned potential and then loosely by DFT, which in a few left the potential's cell as it was.", "In our tests the cohesive energies of 22 transition metals missed by 0.4 eV per atom on average, and a compound carries its elements' errors in proportion.", "A label such as Ag1 counts that element's sites, in the structure's order.", "Our list of phases has no other structure of this formula, so none was compared.", "r²SCAN puts Cu's and Ag's filled d levels too high, so such a compound's gap is typically 0.6 to 1.1 eV too narrow, and can close."], "caution": "Some of these results are doubtful; see the notes after them.", "structure": {"cell": {"a": 7.635, "b": 8.016, "c": 10.884}, "sites": [["Ag", "4a", 0, 0, 0], ["Ag", "4c", 0.25, 0.25, 0.25], ["Y", "4b", 0, 0, 0.5], ["In", "4d", 0.25, 0.25, 0.75], ["S", "8h", 0, 0.0234, 0.7519], ["S", "8i", 0.2444, 0.25, 0.4969]], "relaxed_in": "r²SCAN", "before_relaxation": {"source": "a calculated one from the Alexandria database", "space_group": "Imma", "cell": {"a": 7.695, "b": 8.106, "c": 10.877}, "sites": [["Ag", "4a", 0, 0, 0], ["Ag", "4c", 0.25, 0.25, 0.25], ["Y", "4b", 0, 0, 0.5], ["In", "4d", 0.25, 0.25, 0.75], ["S", "8h", 0, 0.0257, 0.7531], ["S", "8i", 0.2424, 0.25, 0.4929]]}}, "values": {"formation_energy_eV_per_atom": -1.01, "energy_above_hull_meV_per_atom": 61, "cohesive_energy_eV_per_atom": 4.02, "band_gap_eV": 0.51, "gap_is_direct": false, "least_direct_gap_eV": 0.67, "density_g_per_cm3": 5.46, "volume_Å3_per_atom": 20.82, "magnetic_order": "none", "dimensions_of_bonding": 3, "is_polar": false, "nearest_neighbours_Å": {"In–S": 2.63, "Ag–S": 2.69, "Y–S": 2.74}, "neighbours": {"Ag1": "6 S (2 at 2.71 and 4 at 2.80 Å) [AgS₆ octahedron]", "Ag2": "6 S (2 at 2.69 and 4 at 2.91 Å) [AgS₆ octahedron, angles 82 to 98°]", "Y": "6 S (4 at 2.74 and 2 at 2.75 Å) [YS₆ octahedron, angles 86 to 94°]", "In": "6 S (4 at 2.63 and 2 at 2.75 Å) [InS₆ octahedron]", "S1": "2 In at 2.63 Å, 3 Ag (1 at 2.71 and 2 at 2.91 Å) and 1 Y at 2.75 Å", "S2": "3 Ag (1 at 2.69 and 2 at 2.80 Å), 2 Y at 2.74 Å and 1 In at 2.75 Å"}, "shortest_distances_of_other_pairs_Å": {"Ag–Ag": 3.82, "Ag–Y": 3.82, "In–In": 3.82, "Ag–In": 3.88, "Y–In": 3.88}, "lowest_mixture_of_other_formulas": [{"formula": "AgInS2", "space_group": "I-42d", "share_of_atoms": 0.5, "formation_energy_eV_per_atom": -0.576, "structure_is_from": "the Materials Project"}, {"formula": "YAgS2", "space_group": "Pnma", "share_of_atoms": 0.5, "formation_energy_eV_per_atom": -1.566, "structure_is_by_analogy": true}], "energy_above_that_mixture_meV_per_atom": 61}, "notes_on_the_results": {"notes": ["With a gap as narrow as this crystal's, r²SCAN can put the wrong valley lowest, as it does in Ge.", "Through its 6 S, Ag1 shares edges with 6 Ag, 2 Y and 4 In, and corners with 6 Y. Through its 6 S, Ag2 shares edges with 6 Ag, 4 Y and 2 In, and corners with 6 In. Through its 6 S, Y shares edges with 6 Ag, 2 Y and 4 In, and corners with 6 Ag. Through its 6 S, In shares edges with 6 Ag, 4 Y and 2 In, and corners with 6 Ag.", "The formation energy is relative to fcc Ag, hcp Y (ferromagnetic in r²SCAN, unlike the real metal; the moments lower that metal by about 40 meV per Y atom), tetragonal In and orthorhombic S₈.", "No moments survive from a start with parallel spins.", "The band gap is indirect, from the zone-boundary point k = (0.5, 0, 0.5) to Γ. The least direct gap lies at Γ. Here k is in the reciprocal axes of the conventional cell."]}, "run_times": {"relaxation_and_ground_state": ["The learned potential PET-MAD, first guess at the structure, which DFT may not use (16 atoms): 14 s on 4 vCPUs (AMD EPYC).", "r²SCAN single point, 3 runs (16 atoms): from 15 s (3×3×3 k-mesh, spin-polarised) to 21 s (128 k-points) on 4 vCPUs (AMD EPYC), summing to 54 s.", "r²SCAN relaxation (16 atoms, 4×4×4 k-mesh, 6 steps): 10 s on 16 vCPUs (AMD EPYC).", "r²SCAN single point with band energies (16 atoms, 4×4×4 k-mesh, bands at 93 k-points): 16 s on 16 vCPUs (AMD EPYC).", "r²SCAN single point with band energies (16 atoms, 4×4×4 k-mesh, bands at 20 k-points): 18 s on 4 vCPUs (AMD EPYC).", "Together these used 13 vCPU-minutes."]}}